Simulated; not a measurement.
{"formula": "CsKLiBi", "space_group": "R3m", "property": "spin–orbit splittings at the band edges", "method": {"name": "r²SCAN with spin–orbit coupling", "program": "dft", "known_error": "In our tests on 11 semiconductors with no atom heavier than tellurium, r²SCAN's split-off energies were typically 5% under the measured ones (in Carrier and Wei, arXiv:cond-mat/0403409), while its gaps are usually too narrow, and its spin splittings have had only one test against measurement (Sakano et al., arXiv:1205.3005)."}, "notes": ["The bands, and so the gap, were made self-consistent with spin–orbit coupling, with no atom moved.", "The remaining notes are on the crystal's structure and ground state.", "Without spin–orbit coupling, the gap in r²SCAN+rVV10 of a compound of Pb, Bi or Po can be far wider than the real one, as it is in PbTe and Bi₂Te₃.", "With spin–orbit coupling a gap in r²SCAN+rVV10 is usually too narrow, so it needn't be nearer the real one than the gap without."], "values": {"r²SCAN_gap_without_the_coupling_eV": 0.4, "r²SCAN_gap_with_the_coupling_eV": 0.0}, "structure": {"cell": {"a": 5.349, "c": 20.23}, "sites": [["Cs", "3a", 0, 0, 0], ["K", "3a", 0, 0, 0.1999], ["Li", "3a", 0, 0, 0.4511], ["Bi", "3a", 0, 0, 0.7835]], "relaxed_in": "r²SCAN+rVV10", "starting_structure": "a calculated one from the Alexandria database"}, "ground_state": {"method": "r²SCAN+rVV10", "program": "dft", "energy_above_hull_meV_per_atom": 98, "magnetic_order": "none"}, "notes_on_the_results": {"notes": ["With the coupling any gap is under 0.05 eV in this functional, so there are no band edges to tell of.", "The remaining notes are on the crystal's structure and ground state.", "Spin–orbit coupling takes the ground state's density of states at the Fermi level from 0.00 to 0.02 per eV per atom."]}, "run_times": {"this_property": ["r²SCAN single point, 2 runs (4 atoms): 8 s (108 k-points) and 11 s (245 k-points) on 4 vCPUs (Intel Xeon).", "r²SCAN single point with band energies, 2 runs (4 atoms, 196 k-points): 11 s (bands at 13 k-points) and 23 s (bands at 91 k-points) on 4 vCPUs (Intel Xeon).", "r²SCAN+SOC single point with band energies (4 atoms, 108 k-points, with a search for the band edges over many further k-points): 12 s on 16 vCPUs (Intel Xeon).", "Together these used 6.7 vCPU-minutes."]}}